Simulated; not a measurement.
{"formula": "V3O5F3", "space_group": "Cc", "property": "Bader charges", "method": {"name": "r²SCAN+U (U = 1 eV on V), with Bader's analysis of the density", "program": "our DFT code", "known_error": "In our tests on over 100 crystals, our DFT code's and VASP's mean charges of an element differed by 0.01 e in the median, and by about 0.3 e at most, in perchlorates, where our DFT code's match a calculation with all the electrons."}, "notes": ["Sites are numbered by element in the order of the structure's list, and are given only where an element's atoms differ by 0.05 e or more.", "A Bader charge is not an oxidation state: in a salt it's usually smaller, and in an alloy it also counts how the atoms share the space.", "Our own script averages the atoms' charges, and gives any maximum of the density on a bond between two like atoms of a non-metal or metalloid to those atoms.", "The remaining notes are on the crystal's structure and ground state.", "r²SCAN+U can choose the wrong magnetic order, or give one to a crystal that really has none.", "A U can give moments to a compound with one d electron that really has none, as it does the metal SrVO₃, and VO₂, whose ions really pair."], "values": {"mean_charges_e": {"V": 2.3, "O": -0.96, "F": -0.69}, "charges_of_unlike_sites_e": {"V1": 2.24, "V2": 2.38, "V3": 2.28, "O1": -1.06, "O2": -0.89, "O3": -0.93, "O4": -0.88, "O5": -1.07}, "mean_basin_volumes_Å3": {"V": 6.9, "O": 13.1, "F": 12.9}}, "structure": {"cell": {"a": 8.982, "b": 11.379, "c": 4.89, "beta": 91.41}, "sites": [["V", "4a", 0, 0.0898, 0], ["V", "4a", 0.0137, 0.4036, 0.5782], ["V", "4a", 0.2632, 0.1648, 0.5588], ["O", "4a", 0.1328, 0.0711, 0.6992], ["O", "4a", 0.1382, 0.3035, 0.6678], ["O", "4a", 0.3915, 0.169, 0.8732], ["O", "4a", 0.3852, 0.3061, 0.4159], ["O", "4a", 0.4002, 0.0742, 0.3786], ["F", "4a", 0.1204, 0.4616, 0.2692], ["F", "4a", 0.1479, 0.1737, 0.2083], ["F", "4a", 0.4078, 0.4536, 0.8407]], "relaxed_in": "r²SCAN+U (U = 1 eV on V)", "starting_structure": "a calculated one from the Alexandria database"}, "ground_state": {"method": "r²SCAN+U", "program": "our DFT code", "energy_above_hull_meV_per_atom": 47, "magnetic_order": "ferromagnetic"}, "run_times": {"this_property": ["Our DFT code, r²SCAN+U single point with Bader charges (22 atoms, 160 k-points, spin-polarised): 75 s on 16 vCPUs (AMD EPYC)."]}}